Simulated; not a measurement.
{"formula": "HgC4N2H4Br2", "space_group": "C2/m", "property": "Seebeck coefficient against doping and temperature", "of": {"carriers": "electrons"}, "method": {"name": "Boltzmann equation at a constant relaxation time, on r²SCAN's bands with spin–orbit coupling and without rVV10", "program": "The DFT code and BoltzTraP2 26.3.1", "known_error": "In our only tests with gaps over 1 eV in r²SCAN, on three oxides and TiCoSb, whose gaps reach 2.2 eV, it fell short of all 14 measured coefficients, typically by a third."}, "notes": ["BoltzTraP2 interpolated the bands from 275 k-points that symmetry leaves distinct, and misses further points near the edges by about 1 meV.", "Each mass is that of one parabolic band with as many electrons and the same conductivity or Seebeck coefficient.", "The values without an axis are for grains of all orientations side by side. In so low a symmetry the axes are the conductivity's principal ones, which are found anew at each doping and temperature.", "While one sign of carrier conducts, the coefficient depends on how the relaxation time changes with energy, and not on its length. The second set of values has scattering in proportion to the density of states, which in doped crystals missed measurements by more, nearly always falling short, and sometimes had the wrong sign.", "The highest power factor is sought among the dopings of 10¹⁷ to 10²¹ per cm³ that give the coefficient the carriers' own sign, and leave the Fermi level within 0.5 eV of the gap.", "Doping only moves the Fermi level in the static crystal's bands, which is crude at 10²¹ per cm³. Phonon drag and polarons are left out, and whether the crystal can be so doped or so heated isn't calculated.", "The remaining notes are on the crystal's structure and ground state.", "The gap in r²SCAN+rVV10 is typically 20 to 30% too narrow, by our tests."], "caution": "The crystal's structure or ground state is in some doubt; see the notes after the results.", "structure": {"cell": {"a": 12.265, "b": 7.67, "c": 3.905, "beta": 94.79}, "sites": [["Hg", "2a", 0, 0, 0], ["C", "8j", 0.0881, 0.4094, 0.9233], ["N", "4g", 0, 0.3207, 0], ["H", "8j", 0.159, 0.3357, 0.859], ["Br", "4i", 0.1637, 0, 0.5308]], "relaxed_in": "r²SCAN+rVV10", "starting_structure": "a measured one from the Crystallography Open Database"}, "values": {"net_doping_per_cm3": [1e+18, 1e+19, 1e+20, 1e+21], "seebeck_coefficient_microvolt_per_K": {"300 K": [-564, -367, -181, -52], "600 K": [-659, -461, -266, -99], "900 K": [-711, -513, -316, -131]}, "seebeck_coefficient_with_scattering_by_density_of_states_microvolt_per_K": {"300 K": [-505, -308, -127, 5], "600 K": [-594, -396, -201, -30], "900 K": [-649, -451, -254, -71]}, "seebeck_coefficient_by_axis_microvolt_per_K": {"best conducting": {"300 K": [-562, -365, -178, -48], "600 K": [-652, -454, -260, -92], "900 K": [-703, -505, -309, -127]}, "second": {"300 K": [-564, -366, -180, -42], "600 K": [-649, -451, -256, -130], "900 K": [-695, -496, -348, -158]}, "third": {"300 K": [-574, -377, -192, -73], "600 K": [-687, -489, -296, -78], "900 K": [-744, -545, -299, -108]}}, "conductivity_over_relaxation_time_1e18_per_ohm_m_s": {"300 K": [0.016, 0.16, 1.5, 10], "600 K": [0.012, 0.12, 1.1, 7.9], "900 K": [0.0083, 0.083, 0.8, 6.1]}, "conductivity_over_relaxation_time_by_axis_1e18_per_ohm_m_s": {"best conducting": {"300 K": [0.027, 0.26, 2.5, 16], "600 K": [0.019, 0.19, 1.8, 12], "900 K": [0.013, 0.13, 1.2, 9.3]}, "second": {"300 K": [0.013, 0.13, 1.2, 7.6], "600 K": [0.0091, 0.09, 0.86, 5.9], "900 K": [0.006, 0.06, 0.59, 5.0]}, "third": {"300 K": [0.0085, 0.085, 0.83, 6.7], "600 K": [0.0073, 0.073, 0.71, 5.6], "900 K": [0.006, 0.06, 0.58, 4.1]}}, "fermi_level_above_the_conduction_band_bottom_eV": {"300 K": [-0.11, -0.05, 0.03, 0.16], "600 K": [-0.28, -0.16, -0.03, 0.13], "900 K": [-0.48, -0.3, -0.12, 0.09]}, "conductivity_mass_in_electron_masses": {"300 K": [1.8, 1.8, 1.9, 2.8], "600 K": [2.4, 2.4, 2.5, 3.6], "900 K": [3.4, 3.4, 3.5, 4.6]}, "seebeck_mass_in_electron_masses": {"300 K": [1.7, 1.7, 1.8, 1.7], "600 K": [1.8, 1.8, 1.8, 1.8], "900 K": [1.8, 1.8, 1.8, 1.7]}, "highest_power_factor_over_relaxation_time_1e10_W_per_m_K2_s": {"300 K": 5.1, "600 K": 10, "900 K": 12}, "doping_at_that_power_factor_per_cm3": {"300 K": 2e+20, "600 K": 3e+20, "900 K": 5e+20}, "seebeck_coefficient_at_that_power_factor_microvolt_per_K": {"300 K": -148, "600 K": -171, "900 K": -184}, "gap_of_these_bands_eV": 2.15}, "ground_state": {"method": "r²SCAN+rVV10", "program": "dft", "energy_above_hull_meV_per_atom": 249, "magnetic_order": "none"}, "notes_on_the_results": {"notes": ["The bands have a gap of 2.15 eV, against a gap of 2.20 eV without spin–orbit coupling.", "Within 0.3 eV of their bottom, the conduction bands have minima at the zone-boundary point k = (1, 0, −0.5) (one valley). Here k is in the reciprocal axes of the conventional cell. Valleys with a barrier of under 15 meV between them count as one.", "The remaining notes are on the crystal's structure and ground state.", "Learned potentials relaxed some other structures of this formula and put them higher, and DFT didn't calculate them, so one may still be lower."]}, "run_times": {"this_property": ["r²SCAN single point, 2 runs (13 atoms): 6 s (48 k-points) and 9 s (210 k-points) on 4 vCPUs (AMD EPYC).", "r²SCAN single point with band energies (13 atoms, 48 k-points, bands at 117 k-points): 7 s on 16 vCPUs (AMD EPYC).", "r²SCAN single point with band energies, 2 runs (13 atoms, 48 k-points): 7 s (bands at 51 k-points) and 7 s (bands at 15 k-points) on 4 vCPUs (AMD EPYC).", "r²SCAN+SOC single point with band energies, 3 runs (13 atoms, 48 k-points): from 9 s (bands at 87 k-points) to 12 s (bands at 164 k-points) on 16 vCPUs, summing to 32 s.", "BoltzTraP2, band interpolation and Boltzmann transport (13 atoms, 6 bands, 275 irreducible k-points): 5 s on 4 vCPUs (AMD EPYC).", "BoltzTraP2, band interpolation and search for valleys (13 atoms, 6 bands, 275 irreducible k-points): 3 s on 4 vCPUs (AMD EPYC).", "Together these used 13 vCPU-minutes."]}}